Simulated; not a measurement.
{"formula": "Ag6PaCl12", "space_group": "R-3", "property": "relaxed structure and formation energy", "method": {"name": "r²SCAN+rVV10", "program": "dft", "known_error": "On compounds of Pa to Cm in our tests, with or without rVV10, it missed over 50 measured formation enthalpies by 0.07 to 0.08 eV per atom and 147 volumes by 2.2% on average. Its competing phases and elements may have used any of our builds. Put on one zero, their energies agreed within 0.13 meV per atom in nine of ten, but about one magnetic run in fifty ended in another state."}, "notes": ["The values with spin–orbit coupling rest on a further run, with no atom moved. All the others leave it out. With Pa to Cm we haven't tested the coupling's effect on the formation energy against measurement, and it can differ much between functionals and between programs.", "The hull is built from a list of measured and predicted phases of these elements, in the same method. Most of those were relaxed by a learned potential and then loosely by DFT, which in a few left the potential's cell as it was.", "In our tests the cohesive energies of 22 transition metals missed by 0.4 eV per atom on average, and a compound carries its elements' errors in proportion.", "In our tests the cohesive energies of Th to Cm missed by up to 1 eV per atom.", "The states at the Fermi level are averaged over about 0.1 eV.", "A label such as Cl1 counts that element's sites, in the structure's order.", "The formation energy is relative to fcc Ag, tetragonal Pa and Cl₂ molecules.", "Our list of phases has no other structure of this formula, so none was compared.", "Few compounds of Pa have been made, so a missing competing phase is likelier than usual.", "Protactinium has no stable isotope, so this crystal is radioactive."], "caution": "Some of these results are doubtful; see the notes after them.", "values": {"formation_energy_eV_per_atom": -1.107, "energy_above_hull_meV_per_atom": 38, "cohesive_energy_eV_per_atom": 3.3, "band_gap_eV": 0.0, "states_at_fermi_level_per_eV_per_atom": 0.48, "unenhanced_sommerfeld_coefficient_mJ_per_K2_per_mol_of_atoms": 1.12, "density_g_per_cm3": 4.67, "volume_Å3_per_atom": 24.39, "magnetic_order": "none", "formation_energy_with_spin_orbit_eV_per_atom": -1.109, "band_gap_with_spin_orbit_eV": 0.0, "states_at_fermi_level_with_spin_orbit_per_eV_per_atom": 0.48, "dimensions_of_bonding": 3, "is_polar": false, "nearest_neighbours_Å": {"Pa–Cl": 2.55, "Ag–Cl": 2.57}, "neighbours": {"Ag": "6 Cl at 2.57 to 3.08 Å", "Pa": "6 Cl at 2.55 Å [PaCl₆ octahedron]", "Cl1": "4 Ag (2 at 2.57, 1 at 2.65 and 1 at 2.83 Å)", "Cl2": "1 Pa at 2.55 Å and 2 Ag at 2.76 and 3.08 Å"}, "shortest_distances_of_other_pairs_Å": {"Ag–Ag": 3.63}, "lowest_mixture_of_other_formulas": [{"formula": "Ag5Cl6", "space_group": "C2/m", "share_of_atoms": 0.579, "formation_energy_eV_per_atom": -0.666, "structure_is_from": "Alexandria"}, {"formula": "AgPaCl6", "space_group": "C2/m", "share_of_atoms": 0.421, "formation_energy_eV_per_atom": -1.804, "structure_is_from": "OQMD"}], "energy_above_that_mixture_meV_per_atom": 38}, "structure": {"cell": {"a": 11.664, "c": 11.797}, "sites": [["Ag", "18f", 0.0042, 0.2429, 0.6195], ["Pa", "3a", 0, 0, 0], ["Cl", "18f", -0.0007, 0.2017, 0.3827], ["Cl", "18f", 0.016, 0.1837, 0.872]], "relaxed_in": "r²SCAN+rVV10", "before_relaxation": {"source": "a calculated one from the Alexandria database", "space_group": "R-3", "cell": {"a": 11.665, "c": 13.205}, "sites": [["Ag", "18f", 0.0106, 0.2423, 0.6379], ["Pa", "3a", 0, 0, 0], ["Cl", "18f", 0.0043, 0.2033, 0.3817], ["Cl", "18f", 0.0064, 0.1797, 0.8846]]}}, "notes_on_the_results": {"notes": ["DFT reaches this structure both by itself and after a learned potential has taken the relaxation's first steps. No distortion of lower symmetry was looked for, except any that an order of spins or orbitals brings, so the crystal may be unstable against one.", "Through its 6 Cl, Ag shares edges with 5 Ag, and corners with 4 Ag (Ag–Cl–Ag 129 to 137°) and 2 Pa. Through its 6 Cl, Pa shares corners with 12 Ag.", "The crystal's strongest bonds, judged by their lengths, formed layers before its relaxation, and now form a three-dimensional network. A bond that joins them, Ag–Cl, has shortened from 3.41 to 2.83 Å.", "No lower state came from starting with parallel or opposed spins. The relaxation ended with a net 0.38 μB in its cell of 19 atoms, which counts as only a trace, so the final run had no spin.", "Its Fermi level lies about 0.2 eV below a gap of about 0.9 eV, with 1 hole between them for every 19 atoms.", "By the formula's charges, there are holes on its Ag or its anions, which r²SCAN+rVV10 may spread too far. So the real crystal may have moments or a gap, as most other salts with such holes do in our calculations."]}, "run_times": {"relaxation_and_ground_state": ["The learned potential PET-MAD, first guess at the structure, which DFT may not use (19 atoms): 10 s on 4 vCPUs (AMD EPYC).", "r²SCAN+rVV10 single point, 14 runs: from 7 s (19 atoms, 3×3×3 k-mesh, spin-polarised) to 1.7 min (38 atoms, 32 k-points, spin-polarised, light settings) on 16 vCPUs (Intel Xeon), summing to 8.5 min.", "r²SCAN+rVV10 single point (19 atoms, 54 k-points, light settings): 14 s on 4 vCPUs (Intel Xeon).", "r²SCAN+rVV10 relaxation, 4 runs (19 atoms): from 8 s (54 k-points, 2 steps) to 54 s (100 k-points, spin-polarised, 7 steps) on 16 vCPUs (Intel Xeon), summing to 2.1 min.", "r²SCAN+rVV10 single point with band energies (19 atoms, 5×5×5 k-mesh, bands at 108 k-points): 32 s on 16 vCPUs (Intel Xeon).", "r²SCAN+rVV10 single point with density of states (19 atoms, 54 k-points, 432-point k-mesh for the density of states): 23 s on 16 vCPUs (Intel Xeon).", "r²SCAN+rVV10+SOC single point with density of states (19 atoms, 54 k-points, 432-point k-mesh for the density of states): 85 s on 16 vCPUs (Intel Xeon).", "Together these used 3.5 vCPU-hours."]}}